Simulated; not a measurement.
{"formula": "SrZn2O3", "space_group": "Immm", "property": "point defect", "of": {"defect": "Li on Sr's site"}, "method": {"name": "HSE06 supercell at one k-point, with the atoms held where r²SCAN left them after a search in PBEsol, and corrected for its size", "program": "VASP 6.6.1, with our DFT code for the band gap and the permittivities, and pydefect 0.10.1 for the correction", "known_error": "Only two deep acceptors' levels were checked, which were 0.06 and 0.13 eV deeper than measured; it binds localised holes less deeply than our study in r²SCAN, by up to 2 eV in the widest gaps."}, "notes": ["Charges from +1 to −1 were calculated, in a supercell of 54 atoms whose images lie 9.6 Å apart. There, at one mean-value k-point, away from Γ, VASP relaxed ten defect structures with PBEsol, and then, with r²SCAN, the best at each charge that the defect held. A relaxation stops, often at its first step in the second functional, once it is predicted to gain under 4 meV more in the first or 8 meV in the second, and that gain is counted. One that runs out of steps may have up to 50 meV left. The size correction (after Kumagai and Oba) uses a static permittivity of 13 to 31 by axis.", "Only the nearest neighbours are listed, so longer bonds may be left out.", "The remaining notes are on the crystal's structure and ground state.", "The gap of an oxide of Zn, Cd, In or tetravalent Sn in r²SCAN is often half the real one."], "caution": "Some of these results are doubtful; see the notes after them.", "values": {"host_band_gap_eV": 2.98, "stable_charges": [0, -1], "further_charges_may_be_stable": true, "transition_levels": [{"charges": "0/-1", "above_valence_band_eV": 0.04, "below_conduction_band_eV": 2.95, "kind": "shallow acceptor"}]}, "structure": {"cell": {"a": 3.322, "b": 4.261, "c": 10.433}, "sites": [["Sr", "2a", 0, 0, 0], ["Zn", "4i", 0, 0, 0.3119], ["O", "2c", 0.5, 0.5, 0], ["O", "4j", 0.5, 0, 0.1986]], "relaxed_in": "r²SCAN", "starting_structure": "a calculated one from the Open Quantum Materials Database"}, "ground_state": {"method": "r²SCAN", "program": "our DFT code", "energy_above_hull_meV_per_atom": 33, "magnetic_order": "none"}, "notes_on_the_results": {"notes": ["VASP then ran HSE06 on three of the defect's structures and on the perfect cell, with the atoms held. Those are the states that were stable in r²SCAN or might become so, and the hybrid hasn't tested any other charge. The valence-band top is the perfect cell's highest level, moved by r²SCAN's step from its k-point to the true top, and the gap of 3.0 eV is HSE06's by our DFT code.", "As the Fermi level rises through the gap, the defect's charge goes from 0 to −1. (0/−1) is shallow: no deeper state of its hole was found, and a hydrogen-like model with a calculated band mass of 1 free-electron masses binds it by roughly 0.035 eV. No positive state was found to be stable in the gap (but no starting structure put a second hole into the first one's distortion).", "Counting from the valence-band top, the study from r²SCAN's energies, in the same gap, has (0/−1) at 0.13 eV. That study's energy at a charge of 0 isn't plain r²SCAN's, whose self-interaction tends to spread a carrier. The trapped hole's energy is taken from its orbital, as calculated in the same structure without that carrier.", "At a charge of −1, it has 2 O at 1.95 Å, where Sr had 8 O at 2.66 to 2.70 Å (of which 6 O are now 2.86 to 3.75 Å away), and lies 1.0 Å off the site.", "At a charge of +1, HSE06 leaves a force of 1.0 eV/Å, net of any in the perfect cell, on an atom of a localised state that misses being stable by 0.04 eV, so that state might gain up to some tenths of an eV by relaxing.", "A shallow level's depth isn't the hybrid's own, since the model takes its mass and permittivity from the study in r²SCAN. HSE06 often makes so wide a gap too narrow, by a few tenths of an eV or, in the widest, by over 2 eV, so levels may lie further from one edge or both than is given, and one just inside the true gap may be missed."]}, "run_times": {"this_property": ["Our DFT code, r²SCAN single point (6 atoms, 144 k-points): 5 s on 4 vCPUs (AMD EPYC).", "Our DFT code, HSE06 single point with band energies (6 atoms, 144 k-points, bands at 1 k-point): 15 s on 16 vCPUs (AMD EPYC).", "Our DFT code, r²SCAN single point with band energies (6 atoms, 243 k-points, bands at 4 k-points): 7 s on 4 vCPUs (AMD EPYC).", "Our DFT code, r²SCAN DFPT Γ-point phonons, permittivity and Born charges with their ground state (6 atoms, 200 k-points, further k-points of its own for the field's response): 13 s on 16 vCPUs (AMD EPYC).", "pydefect, finite-size charge corrections, 19 runs: 2 to 3 s each on 4 vCPUs, summing to 49 s.", "Its runs, timed or not, include those on the perfect crystal, and the semilocal search for the defect's structures."]}}